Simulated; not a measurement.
{"formula": "Lu2Sn2O7", "space_group": "Fd-3m", "property": "point defect", "of": {"defect": "O vacancy", "site": ["O", "48f", 0.4098, 0.125, 0.125]}, "method": {"name": "HSE06 supercell at one k-point, with the atoms held where r²SCAN left them after a search in PBEsol, and corrected for its size", "program": "VASP 6.6.1, with our DFT code for the band gap and the permittivities, and pydefect 0.10.1 for the correction", "known_error": "Seven anion vacancies' levels were 0.5 eV from measured ones on average."}, "notes": ["Charges from +2 to 0 were calculated, in a supercell of 88 atoms whose images lie 10.3 Å apart. There, at one mean-value k-point, away from Γ, VASP relaxed seven defect structures with PBEsol, and then, with r²SCAN, the best at each charge that the defect held. A relaxation stops, often at its first step in the second functional, once it is predicted to gain under 4 meV more in the first or 8 meV in the second, and that gain is counted. One that runs out of steps may have up to 50 meV left. The size correction (after Kumagai and Oba) uses a static permittivity of 21. Of two sites it is on the one that is lowest at a charge of +2, by 1.44 eV in PBEsol. Its other charges were started only there, and on another site its levels may differ.", "The remaining notes are on the crystal's structure and ground state.", "The gap in r²SCAN is typically 20 to 30% too narrow, by our tests."], "caution": "Some of these results are doubtful; see the notes after them.", "structure": {"origin_choice": 2, "cell": {"a": 10.3}, "sites": [["Lu", "16c", 0, 0, 0], ["Sn", "16d", 0.5, 0.5, 0.5], ["O", "8a", 0.125, 0.125, 0.125], ["O", "48f", 0.4098, 0.125, 0.125]], "relaxed_in": "r²SCAN", "starting_structure": "a calculated one from the Materials Project"}, "values": {"host_band_gap_eV": 4.42, "stable_charges": [2, 0], "further_charges_may_be_stable": true, "transition_levels": [{"charges": "+2/0", "above_valence_band_eV": 2.51, "below_conduction_band_eV": 1.9}]}, "ground_state": {"method": "r²SCAN", "program": "our DFT code", "energy_above_hull_meV_per_atom": 0, "magnetic_order": "none"}, "notes_on_the_results": {"notes": ["VASP then ran HSE06 on three of the defect's structures and on the perfect cell, with the atoms held. Those are the states that were stable in r²SCAN or might become so, and the hybrid hasn't tested any other charge. The valence-band top is the perfect cell's highest level, moved by r²SCAN's step from its k-point to the true top, and the gap of 4.4 eV is HSE06's by our DFT code. These values leave out spin–orbit coupling, which narrows the ground state's gap by 0.02 eV.", "As the Fermi level rises through the gap, the defect's charge goes from +2 to 0. (+2/0) lies 2.51 eV above the valence-band top and 1.90 eV below the conduction-band bottom. It takes more than one electron at once (negative U), and there the charge +1 lies 0.16 eV higher. No negative state was found to be stable in the gap.", "Counting from the valence-band top, the study from r²SCAN's energies, in the same gap, has (+2/0) at 2.44 eV.", "At a charge of +2, its 2 nearest Sn (at first 2.04 Å away) move about 0.15 Å outwards, and its 2 nearest Lu (at first 2.45 Å away) move about 0.25 Å outwards. At a charge of 0, its 2 nearest Sn (at first 2.04 Å away) move about 0.2 Å inwards, and its 2 nearest Lu (at first 2.45 Å away) move about 0.25 Å outwards.", "No run was made at a negative charge, since the search stops where PBEsol shows no level of the defect's own for more electrons, so such a state isn't ruled out.", "HSE06 often makes so wide a gap too narrow, by a few tenths of an eV or, in the widest, by over 2 eV, so levels may lie further from one edge or both than is given, and one just inside the true gap may be missed."]}, "run_times": {"this_property": ["Our DFT code, r²SCAN single point (22 atoms, 4×4×4 k-mesh): 11 s on 4 vCPUs (AMD EPYC).", "Our DFT code, HSE06 single point (22 atoms, 3×3×3 k-mesh): 21 s on 16 vCPUs (AMD EPYC).", "Our DFT code, r²SCAN single point with band energies (22 atoms, 4×4×4 k-mesh, bands at 4 k-points): 11 s on 4 vCPUs (AMD EPYC).", "Our DFT code, r²SCAN DFPT Γ-point phonons, permittivity and Born charges with their ground state (22 atoms, 4×4×4 k-mesh, further k-points of its own for the field's response): 65 s on 16 vCPUs (AMD EPYC).", "pydefect, finite-size charge corrections, 9 runs: 2 to 7 s each on 4 vCPUs, summing to 32 s.", "Its runs, timed or not, include those on the perfect crystal, and the semilocal search for the defect's structures."]}}